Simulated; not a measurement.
{"formula": "TiAu4", "space_group": "I4/m", "property": "surface energy and work function", "of": {"face": "(1 1 0)", "termination": "Au, with Au at 0.97 Å and Ti at 1.84 Å beneath it as cut"}, "method": {"name": "r²SCAN on a slab", "program": "dft"}, "notes": ["The cut breaks 43.4 Au–Au (2.81 to 3.01 Å) and 10.8 Ti–Au (2.90 Å) bonds per nm², for the two new faces together.", "The slab is bare and stoichiometric. A learned potential (PET-OMat) chose its cut and starting positions, from which r²SCAN relaxed it.", "The values leave out spin–orbit coupling."], "caution": "Some of these results are doubtful; see the notes after them.", "structure": {"cell": {"a": 6.511, "c": 4.008}, "sites": [["Ti", "2a", 0, 0, 0], ["Au", "8h", 0.2061, 0.3949, 0]], "relaxed_in": "r²SCAN", "starting_structure": "a calculated one from the Materials Project", "slab": {"atoms": 30, "thickness_A": 13.8, "surface_cell": {"a": 4.01, "b": 9.21, "gamma": 90.0}}}, "values": {"surface_energy_J_per_m2": null, "work_function_eV": null}, "ground_state": {"method": "r²SCAN", "program": "dft", "energy_above_hull_meV_per_atom": 0, "magnetic_order": "antiferromagnetic"}, "notes_on_the_results": {"notes": ["The slab, or the cell that it's set against, may not have kept the crystal's state of spins and orbitals. So its figures are unreliable, and none is given as a value.", "The remaining notes are on the crystal's structure and ground state.", "Learned potentials relaxed some other structures of this formula and put them higher, and DFT didn't calculate them, so one may still be lower.", "Only some starts reach its moments, and DFT often gives such a metal moments that the real one lacks, so this one's may not be real."], "on_the_method": {"known_error": "None applies, since it gives no value."}}, "run_times": {"this_property": ["The learned potential PET-OMat, first guess at the structure, which DFT may not use (10 atoms): 7 s on 4 vCPUs (AMD EPYC).", "The learned potential PET-OMat, screening and relaxations of candidate slabs, 3 runs (at most 96 atoms): from 39 s (1 face) to 1.8 min (15 faces) on 16 vCPUs, summing to 3.2 min.", "r²SCAN relaxation in a fixed cell, 6 runs (spin-polarised, cell with vacuum): from 5.8 min (30 atoms, 36 k-points, 4 steps) to 2.2 h (40 atoms, 30 k-points, 6 steps) on 16 vCPUs, summing to 6.7 h.", "r²SCAN single point, 4 runs (spin-polarised, cell with vacuum): from 7.9 min (50 atoms, 48 k-points) to 38 min (40 atoms, 72 k-points) on 32 vCPUs (AMD EPYC), summing to 83 min.", "r²SCAN single point, 4 runs (spin-polarised): from 72 s (10 atoms, 1,260 k-points) to 11 min (30 atoms, 84 k-points, cell with vacuum) on 16 vCPUs, summing to 18 min.", "Together these used 157 vCPU-hours.", "These runs were for 5 cuts of its faces together."]}}